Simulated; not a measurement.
{"material": "monolayer ZrSe₂ on Mg(0001)", "family": "contacts to monolayer semiconductors", "design": {"channel": "ZrSe2", "contact": "Mg", "face": null}, "system": "monolayer ZrSe₂ on Mg(0001)", "channel": "ZrSe₂", "contact": "Mg", "contact_structure": "hcp", "contact_face": "(0001)", "method": "One unstrained sheet on a slab of the contact, relaxed in r²SCAN+rVV10 by our DFT code, with 0.1 eV of Gaussian smearing, from a structure that the learned potential PET-MAD had chosen and relaxed. The free sheet's HSE06 band edges, with spin–orbit shifts from r²SCAN in VASP, are placed by the electrostatic potential at the sheet's innermost atoms. The values are the cells' weighted mean.", "check_against_measurements": {"summary": "Against published spectra of 18 monolayers on clean conductors (such as those of Bruix et al.), hole barriers were 0.20 eV off (root mean square, and 0.64 at worst), and the change from one channel to another 0.13 eV off, while three monolayer transistors' electron barriers (Xing et al. and Liu et al.) were 0.16 to 0.63 eV under the calculated ones. The change from one contact to another is much less sure: in those spectra it was 0.23 eV off, no better than predicting no change (0.20), and in devices, mostly of thicker flakes that were calculated as one sheet, it was 0.34 eV off against 0.42, a gain that rests on one laboratory's series, with only 5 of 14 large calculated changes measured at half their size or more. One more measured contact gave no result, as its relaxation didn't settle. A later comparison, with one spectrum each of MoSSe, WSSe, PtTe₂, phosphorene, arsenene and PbI₂ (such as that of Sakano et al.), was worse: their hole barriers were 0.38 eV off (0.73 for phosphorene), and a change of channel 0.41 eV, against 0.73 for predicting none. Beyond those, only the dichalcogenides of Mo and W, PtSe₂, InSe and GaSe were compared. The other properties, the metallic compounds and most of the other contacts weren't.", "properties": {"electron barrier": {"bar": "missed, with an error of 0.23 eV in a change of contact in spectra, against 0.20 for predicting no change, though it met the bar in devices and, over all the spectra, for a change of channel", "least_change_taken_as_resolved": "0.45 eV"}, "hole barrier": {"bar": "missed, with an error of 0.23 eV in a change of contact in spectra, against 0.20 for predicting no change, though it met the bar in devices and, over all the spectra, for a change of channel", "least_change_taken_as_resolved": "0.45 eV"}}, "failed": {"a barrier's change between two contacts, against spectra": "an error in a change of 0.23 eV, against a bar of 0.40 and 0.20 for predicting no change, though it beat that against devices"}}, "limits": "This is an ideal, clean and static contact to an undoped sheet, unlike a metal that is evaporated straight onto one. The free sheet's edges are moved rigidly, which leaves out the contact's screening of the gap and the mixing of their states. Barriers read from transistors can be far lower. Only pure Fe, Co and Ni have spin, and no charge density wave is looked for, though a contact's free top layer can relax into one. The sheet can shift one thin slab's work function by up to about 0.3 eV.", "caution": "Some of these results are doubtful; see the notes after them.", "definitions": "The electron barrier is the sheet's conduction edge less the Fermi level, and the hole barrier the Fermi level less its valence edge. The spacing is between the two facing planes of atoms. The work of separation parts the two without letting either relax.", "free_sheet": {"structure": "1T", "lattice_A": [3.792, 3.792], "ionisation_energy_eV": 6.015, "electron_affinity_eV": 4.972}, "values": {"electron_barrier_eV": 0.243, "hole_barrier_eV": 0.8, "work_function_of_slab_underside_eV": 3.874, "vacuum_level_change_on_adding_sheet_eV": 1.165, "rigid_work_of_separation_J_per_m2": 0.733, "spacing_between_outer_planes_A": 2.484}, "cells": [{"contact_thickness": "4 planes", "contact_strains": [-0.0057, -0.0057], "area_A2": 112.09, "weight": 0.5, "values": {"electron_barrier_eV": 0.234, "hole_barrier_eV": 0.808, "work_function_of_slab_underside_eV": 3.833, "vacuum_level_change_on_adding_sheet_eV": 1.189, "rigid_work_of_separation_J_per_m2": 0.74, "spacing_between_outer_planes_A": 2.454}, "largest_force_eV_per_A": 0.031, "structure_from_learned_potential": {"cell_A": [[11.377, 0.0, 0.0], [-5.688, 9.853, 0.0], [0.0, 0.0, 27.463]], "symbols": ["Zr", "Se", "Se", "Zr", "Se", "Se", "Zr", "Se", "Se", "Zr", "Se", "Se", "Zr", "Se", "Se", "Zr", "Se", "Se", "Zr", "Se", "Se", "Zr", "Se", "Se", "Zr", "Se", "Se", "Mg", "Mg", "Mg", "Mg", "Mg", "Mg", "Mg", "Mg", "Mg", "Mg", "Mg", "Mg", "Mg", "Mg", "Mg", "Mg", "Mg", "Mg", "Mg", "Mg", "Mg", "Mg", "Mg", "Mg", "Mg", "Mg", "Mg", "Mg", "Mg", "Mg", "Mg", "Mg", "Mg", "Mg", "Mg", "Mg", "Mg", "Mg", "Mg", "Mg", "Mg", "Mg", "Mg", "Mg", "Mg", "Mg", "Mg", "Mg", "Mg", "Mg", "Mg", "Mg"], "positions_A": [[1.025, 4.12, 18.891], [1.051, 6.344, 20.404], [2.907, 5.229, 17.158], [-0.858, 7.456, 18.888], [-0.876, 9.642, 20.426], [1.024, 8.557, 17.16], [-2.768, 10.722, 18.864], [-2.758, 12.903, 20.425], [-0.902, 11.835, 17.142], [4.803, 4.154, 18.866], [4.814, 6.363, 20.384], [6.733, 5.254, 17.271], [2.916, 7.44, 18.831], [2.901, 9.616, 20.392], [4.824, 8.535, 17.139], [0.992, 10.747, 18.872], [0.988, 12.913, 20.451], [2.905, 11.851, 17.285], [8.604, 4.164, 18.96], [8.616, 6.387, 20.453], [10.499, 5.237, 17.308], [6.737, 7.461, 18.867], [6.716, 9.634, 20.419], [8.65, 8.544, 17.172], [4.813, 10.72, 18.88], [4.832, 12.889, 20.462], [6.704, 11.784, 17.193], [-0.004, 0.032, 14.817], [3.063, 0.766, 14.987], [0.877, 3.035, 14.73], [-1.312, 5.299, 14.712], [-3.498, 7.59, 14.747], [6.128, 1.52, 14.778], [3.952, 3.795, 14.883], [1.749, 6.05, 14.765], [-0.45, 8.331, 14.808], [9.176, 2.28, 14.713], [7.01, 4.56, 14.717], [4.83, 6.836, 14.822], [2.615, 9.095, 14.825], [-0.438, 1.768, 12.233], [2.625, 2.526, 12.233], [0.438, 4.8, 12.233], [-1.75, 7.074, 12.233], [-3.938, 9.347, 12.233], [5.688, 3.284, 12.233], [3.501, 5.558, 12.233], [1.313, 7.832, 12.233], [4.813, 0.253, 12.233], [8.752, 4.042, 12.233], [6.564, 6.316, 12.233], [4.376, 8.59, 12.233], [7.876, 1.01, 12.233], [0.0, 0.0, 9.625], [3.063, 0.758, 9.625], [0.875, 3.032, 9.625], [-1.313, 5.305, 9.625], [-3.501, 7.579, 9.625], [6.126, 1.516, 9.625], [3.938, 3.79, 9.625], [1.75, 6.063, 9.625], [-0.438, 8.337, 9.625], [9.189, 2.274, 9.625], [7.001, 4.547, 9.625], [4.813, 6.821, 9.625], [2.625, 9.095, 9.625], [-0.438, 1.768, 7.0], [2.625, 2.526, 7.0], [0.438, 4.8, 7.0], [-1.75, 7.074, 7.0], [-3.938, 9.347, 7.0], [5.688, 3.284, 7.0], [3.501, 5.558, 7.0], [1.313, 7.832, 7.0], [4.813, 0.253, 7.0], [8.752, 4.042, 7.0], [6.564, 6.316, 7.0], [4.376, 8.59, 7.0], [7.876, 1.01, 7.0]]}, "structure_after_dft": {"cell_A": [[11.377, 0.0, 0.0], [-5.688, 9.853, 0.0], [0.0, 0.0, 27.463]], "symbols": ["Zr", "Se", "Se", "Zr", "Se", "Se", "Zr", "Se", "Se", "Zr", "Se", "Se", "Zr", "Se", "Se", "Zr", "Se", "Se", "Zr", "Se", "Se", "Zr", "Se", "Se", "Zr", "Se", "Se", "Mg", "Mg", "Mg", "Mg", "Mg", "Mg", "Mg", "Mg", "Mg", "Mg", "Mg", "Mg", "Mg", "Mg", "Mg", "Mg", "Mg", "Mg", "Mg", "Mg", "Mg", "Mg", "Mg", "Mg", "Mg", "Mg", "Mg", "Mg", "Mg", "Mg", "Mg", "Mg", "Mg", "Mg", "Mg", "Mg", "Mg", "Mg", "Mg", "Mg", "Mg", "Mg", "Mg", "Mg", "Mg", "Mg", "Mg", "Mg", "Mg", "Mg", "Mg", "Mg"], "positions_A": [[1.022, 4.136, 18.903], [1.05, 6.347, 20.414], [2.898, 5.224, 17.172], [-0.853, 7.444, 18.892], [-0.875, 9.638, 20.421], [1.026, 8.562, 17.169], [-2.772, 10.72, 18.872], [-2.758, 12.902, 20.424], [-0.891, 11.831, 17.168], [4.808, 4.168, 18.876], [4.809, 6.361, 20.398], [6.732, 5.245, 17.273], [2.92, 7.436, 18.833], [2.907, 9.608, 20.403], [4.835, 8.526, 17.152], [1.018, 10.734, 18.882], [0.989, 12.908, 20.452], [2.916, 11.848, 17.285], [8.606, 4.16, 18.966], [8.618, 6.38, 20.458], [10.493, 5.237, 17.305], [6.727, 7.445, 18.879], [6.717, 9.63, 20.42], [8.637, 8.539, 17.193], [4.808, 10.714, 18.887], [4.83, 12.887, 20.466], [6.706, 11.795, 17.214], [-0.02, 0.016, 14.789], [3.064, 0.756, 14.914], [0.865, 3.018, 14.721], [-1.302, 5.294, 14.688], [-3.485, 7.587, 14.732], [6.12, 1.527, 14.76], [3.948, 3.798, 14.838], [1.763, 6.033, 14.734], [-0.434, 8.319, 14.783], [9.165, 2.276, 14.694], [7.008, 4.571, 14.699], [4.83, 6.848, 14.762], [2.595, 9.089, 14.776], [-0.438, 1.768, 12.203], [2.625, 2.526, 12.203], [0.438, 4.8, 12.203], [-1.75, 7.074, 12.203], [-3.938, 9.347, 12.203], [5.688, 3.284, 12.203], [3.501, 5.558, 12.203], [1.313, 7.832, 12.203], [4.813, 0.253, 12.203], [8.752, 4.042, 12.203], [6.564, 6.316, 12.203], [4.376, 8.59, 12.203], [7.876, 1.01, 12.203], [0.0, 0.0, 9.643], [3.063, 0.758, 9.643], [0.875, 3.032, 9.643], [-1.313, 5.305, 9.643], [-3.501, 7.579, 9.643], [6.126, 1.516, 9.643], [3.938, 3.79, 9.643], [1.75, 6.063, 9.643], [-0.438, 8.337, 9.643], [9.189, 2.274, 9.643], [7.001, 4.547, 9.643], [4.813, 6.821, 9.643], [2.625, 9.095, 9.643], [-0.438, 1.768, 7.028], [2.625, 2.526, 7.028], [0.438, 4.8, 7.028], [-1.75, 7.074, 7.028], [-3.938, 9.347, 7.028], [5.688, 3.284, 7.028], [3.501, 5.558, 7.028], [1.313, 7.832, 7.028], [4.813, 0.253, 7.028], [8.752, 4.042, 7.028], [6.564, 6.316, 7.028], [4.376, 8.59, 7.028], [7.876, 1.01, 7.028]]}}, {"contact_thickness": "5 planes", "contact_strains": [-0.0057, -0.0057], "area_A2": 112.09, "weight": 0.5, "values": {"electron_barrier_eV": 0.251, "hole_barrier_eV": 0.791, "work_function_of_slab_underside_eV": 3.916, "vacuum_level_change_on_adding_sheet_eV": 1.14, "rigid_work_of_separation_J_per_m2": 0.727, "spacing_between_outer_planes_A": 2.515}, "largest_force_eV_per_A": 0.005, "structure_from_learned_potential": {"cell_A": [[11.377, 0.0, 0.0], [-5.688, 9.853, 0.0], [0.0, 0.0, 30.058]], "symbols": ["Zr", "Se", "Se", "Zr", "Se", "Se", "Zr", "Se", "Se", "Zr", "Se", "Se", "Zr", "Se", "Se", "Zr", "Se", "Se", "Zr", "Se", "Se", "Zr", "Se", "Se", "Zr", "Se", "Se", "Mg", "Mg", "Mg", "Mg", "Mg", "Mg", "Mg", "Mg", "Mg", "Mg", "Mg", "Mg", "Mg", "Mg", "Mg", "Mg", "Mg", "Mg", "Mg", "Mg", "Mg", "Mg", "Mg", "Mg", "Mg", "Mg", "Mg", "Mg", "Mg", "Mg", "Mg", "Mg", "Mg", "Mg", "Mg", "Mg", "Mg", "Mg", "Mg", "Mg", "Mg", "Mg", "Mg", "Mg", "Mg", "Mg", "Mg", "Mg", "Mg", "Mg", "Mg", "Mg", "Mg", "Mg", "Mg", "Mg", "Mg", "Mg", "Mg", "Mg", "Mg", "Mg", "Mg", "Mg", "Mg"], "positions_A": [[1.024, 4.122, 21.487], [1.05, 6.345, 23.0], [2.906, 5.23, 19.754], [-0.859, 7.456, 21.484], [-0.876, 9.642, 23.022], [1.023, 8.558, 19.756], [-2.769, 10.723, 21.459], [-2.759, 12.904, 23.021], [-0.902, 11.835, 19.737], [4.802, 4.154, 21.462], [4.814, 6.363, 22.98], [6.732, 5.255, 19.867], [2.916, 7.441, 21.427], [2.9, 9.617, 22.987], [4.824, 8.536, 19.735], [0.992, 10.748, 21.467], [0.988, 12.914, 23.046], [2.904, 11.851, 19.881], [8.604, 4.164, 21.555], [8.616, 6.388, 23.049], [10.498, 5.238, 19.904], [6.736, 7.461, 21.462], [6.716, 9.634, 23.014], [8.649, 8.544, 19.768], [4.813, 10.72, 21.476], [4.831, 12.89, 23.058], [6.704, 11.785, 19.789], [-0.004, 0.031, 17.412], [3.063, 0.766, 17.58], [0.876, 3.034, 17.326], [-1.312, 5.299, 17.308], [-3.498, 7.59, 17.343], [6.127, 1.52, 17.373], [3.951, 3.795, 17.478], [1.749, 6.05, 17.36], [-0.45, 8.331, 17.403], [9.175, 2.28, 17.309], [7.01, 4.56, 17.314], [4.83, 6.836, 17.417], [2.614, 9.095, 17.42], [-0.438, 1.768, 14.833], [2.625, 2.526, 14.833], [0.438, 4.8, 14.833], [-1.75, 7.074, 14.833], [-3.938, 9.347, 14.833], [5.688, 3.284, 14.833], [3.501, 5.558, 14.833], [1.313, 7.832, 14.833], [4.813, 0.253, 14.833], [8.752, 4.042, 14.833], [6.564, 6.316, 14.833], [4.376, 8.59, 14.833], [7.876, 1.01, 14.833], [0.0, 0.0, 12.235], [3.063, 0.758, 12.235], [0.875, 3.032, 12.235], [-1.313, 5.305, 12.235], [-3.501, 7.579, 12.235], [6.126, 1.516, 12.235], [3.938, 3.79, 12.235], [1.75, 6.063, 12.235], [-0.438, 8.337, 12.235], [9.189, 2.274, 12.235], [7.001, 4.547, 12.235], [4.813, 6.821, 12.235], [2.625, 9.095, 12.235], [-0.438, 1.768, 9.628], [2.625, 2.526, 9.628], [0.438, 4.8, 9.628], [-1.75, 7.074, 9.628], [-3.938, 9.347, 9.628], [5.688, 3.284, 9.628], [3.501, 5.558, 9.628], [1.313, 7.832, 9.628], [4.813, 0.253, 9.628], [8.752, 4.042, 9.628], [6.564, 6.316, 9.628], [4.376, 8.59, 9.628], [7.876, 1.01, 9.628], [0.0, 0.0, 7.0], [3.063, 0.758, 7.0], [0.875, 3.032, 7.0], [-1.313, 5.305, 7.0], [-3.501, 7.579, 7.0], [6.126, 1.516, 7.0], [3.938, 3.79, 7.0], [1.75, 6.063, 7.0], [-0.438, 8.337, 7.0], [9.189, 2.274, 7.0], [7.001, 4.547, 7.0], [4.813, 6.821, 7.0], [2.625, 9.095, 7.0]]}, "structure_after_dft": {"cell_A": [[11.377, 0.0, 0.0], [-5.688, 9.853, 0.0], [0.0, 0.0, 30.058]], "symbols": ["Zr", "Se", "Se", "Zr", "Se", "Se", "Zr", "Se", "Se", "Zr", "Se", "Se", "Zr", "Se", "Se", "Zr", "Se", "Se", "Zr", "Se", "Se", "Zr", "Se", "Se", "Zr", "Se", "Se", "Mg", "Mg", "Mg", "Mg", "Mg", "Mg", "Mg", "Mg", "Mg", "Mg", "Mg", "Mg", "Mg", "Mg", "Mg", "Mg", "Mg", "Mg", "Mg", "Mg", "Mg", "Mg", "Mg", "Mg", "Mg", "Mg", "Mg", "Mg", "Mg", "Mg", "Mg", "Mg", "Mg", "Mg", "Mg", "Mg", "Mg", "Mg", "Mg", "Mg", "Mg", "Mg", "Mg", "Mg", "Mg", "Mg", "Mg", "Mg", "Mg", "Mg", "Mg", "Mg", "Mg", "Mg", "Mg", "Mg", "Mg", "Mg", "Mg", "Mg", "Mg", "Mg", "Mg", "Mg", "Mg"], "positions_A": [[1.027, 4.139, 21.565], [1.044, 6.348, 23.08], [2.904, 5.232, 19.85], [-0.858, 7.445, 21.553], [-0.875, 9.637, 23.082], [1.026, 8.55, 19.848], [-2.767, 10.72, 21.525], [-2.759, 12.898, 23.086], [-0.882, 11.827, 19.842], [4.809, 4.157, 21.537], [4.811, 6.351, 23.067], [6.732, 5.241, 19.935], [2.924, 7.437, 21.506], [2.909, 9.614, 23.071], [4.832, 8.529, 19.838], [1.015, 10.729, 21.54], [0.995, 12.905, 23.11], [2.922, 11.842, 19.945], [8.608, 4.157, 21.621], [8.616, 6.374, 23.116], [10.495, 5.237, 19.962], [6.722, 7.446, 21.543], [6.724, 9.63, 23.084], [8.628, 8.53, 19.865], [4.816, 10.712, 21.552], [4.831, 12.89, 23.125], [6.704, 11.806, 19.884], [-0.024, 0.001, 17.397], [3.065, 0.752, 17.467], [0.87, 3.004, 17.343], [-1.296, 5.295, 17.316], [-3.48, 7.596, 17.352], [6.107, 1.531, 17.373], [3.942, 3.8, 17.433], [1.771, 6.035, 17.356], [-0.421, 8.324, 17.392], [9.16, 2.269, 17.321], [7.0, 4.578, 17.326], [4.823, 6.85, 17.365], [2.597, 9.086, 17.377], [-0.438, 1.768, 14.792], [2.625, 2.526, 14.792], [0.438, 4.8, 14.792], [-1.75, 7.074, 14.792], [-3.938, 9.347, 14.792], [5.688, 3.284, 14.792], [3.501, 5.558, 14.792], [1.313, 7.832, 14.792], [4.813, 0.253, 14.792], [8.752, 4.042, 14.792], [6.564, 6.316, 14.792], [4.376, 8.59, 14.792], [7.876, 1.01, 14.792], [0.0, 0.0, 12.192], [3.063, 0.758, 12.192], [0.875, 3.032, 12.192], [-1.313, 5.305, 12.192], [-3.501, 7.579, 12.192], [6.126, 1.516, 12.192], [3.938, 3.79, 12.192], [1.75, 6.063, 12.192], [-0.438, 8.337, 12.192], [9.189, 2.274, 12.192], [7.001, 4.547, 12.192], [4.813, 6.821, 12.192], [2.625, 9.095, 12.192], [-0.438, 1.768, 9.591], [2.625, 2.526, 9.591], [0.438, 4.8, 9.591], [-1.75, 7.074, 9.591], [-3.938, 9.347, 9.591], [5.688, 3.284, 9.591], [3.501, 5.558, 9.591], [1.313, 7.832, 9.591], [4.813, 0.253, 9.591], [8.752, 4.042, 9.591], [6.564, 6.316, 9.591], [4.376, 8.59, 9.591], [7.876, 1.01, 9.591], [0.0, 0.0, 6.977], [3.063, 0.758, 6.977], [0.875, 3.032, 6.977], [-1.313, 5.305, 6.977], [-3.501, 7.579, 6.977], [6.126, 1.516, 6.977], [3.938, 3.79, 6.977], [1.75, 6.063, 6.977], [-0.438, 8.337, 6.977], [9.189, 2.274, 6.977], [7.001, 4.547, 6.977], [4.813, 6.821, 6.977], [2.625, 9.095, 6.977]]}}], "notes_on_the_results": {"known_limit": "For monolayer ZrSe₂ on Mg(0001), the barriers depend on where in the sheet its HSE06 edges are lined up. If r²SCAN+rVV10's potential is read at the face that is away from the contact, in place of the innermost atoms, the electron barrier is about 0.21 eV lower, and the hole barrier as much higher, which is 20% of the sheet's gap. Which reading is the better is untested here, so that is an uncertainty, and not a correction. Both come from the same runs of our DFT code, and differ because the contact doesn't shift the potential evenly through the sheet.", "notes": ["in the slab's own method the sheet's conduction edge lies at +0.07 eV from the Fermi level, so with 0.1 eV of smearing electrons enter that band and hold the Fermi level there; the electron barrier uses HSE06's edge with its spin–orbit shift, which lies at +0.18 eV from that one", "some of the sheet's atoms lie about a bond's length from the contact's, so mixed states may lie in its gap"]}, "run_times": ["starting structure from the learned potential PET-MAD, 2 runs (79 to 92 atoms): 32 to 36 s each on 16 vCPUs (AMD EPYC, Intel Xeon).", "r²SCAN+rVV10 relaxation in our DFT code, 2 runs (79 to 92 atoms): 366 to 667 s each on 16 vCPUs (Intel Xeon).", "r²SCAN+rVV10 single point in our DFT code, 2 runs (79 to 92 atoms): 75 to 186 s each on 60 vCPUs (AMD EPYC).", "r²SCAN+rVV10 single points on the whole and its two parts in our DFT code, 2 runs (79 to 92 atoms): 135 to 161 s each on 16 vCPUs (AMD EPYC)."]}